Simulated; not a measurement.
{"formula": "LiAsF6", "space_group": "R-3", "property": "orbital make-up of the electronic states", "method": {"name": "r²SCAN, with Löwdin's projections of the states", "program": "our DFT code", "known_error": "In our tests on 61 crystals, our DFT code and VASP agreed within 0.05 eV on a centre and 1 point on a share nine times in ten, but another choice of orbitals often changes a share by 10 to 60% of itself, and typically moves a centre by 0.1 eV, or by 0.3 for an early metal's d and 0.7 for a metal's p."}, "notes": ["Our DFT code projects the states on free atoms' orbitals, made orthogonal by Löwdin's method, and our own script averages over energy, so counts and shares are approximate.", "A shell's centre is the mean energy of the middle 80% of its filled states, over all its element's atoms, and its marks are the means around their 10% and 90% points. Its count includes its share of the bonds, so a formally empty shell has one too.", "What a shell has below the lowest energy that is counted, as in the 2s bands of N, O and F, is left out, so its count can be short.", "Energies are from the valence-band top, and states are counted down to −12 eV, or −17 for As 4s. A shell may have gaps between its marks, so its centre is a mean and needn't be a level. Weight in a distant band can pull a mark far out, and the centre too.", "The shares of the highest filled and the lowest empty state are means over any states that are degenerate with them. Those within 0.3 eV can differ, since a flatter band nearby can outweigh that state.", "The rest of the states lies in shells that aren't named, such as most elements' outer s, or in no orbital, as between the atoms. Most metals' empty p shells aren't projected on, so their neighbours' counts and shares take in part of that weight.", "The remaining notes are on the crystal's structure and ground state.", "The gap of a halide in r²SCAN is typically 25 to 35% too narrow, by our tests."], "structure": {"cell": {"a": 4.943, "c": 13.069}, "sites": [["Li", "3a", 0, 0, 0], ["As", "3b", 0, 0, 0.5], ["F", "18f", 0.0289, 0.4009, 0.2435]], "relaxed_in": "r²SCAN", "starting_structure": "a calculated one from the Materials Project"}, "values": {"filled_shells": {"As 4s": {"electrons_per_atom": 0.6, "centre_eV": -8.31, "lower_mark_eV": -8.4, "upper_mark_eV": -8.2}, "As 4p": {"electrons_per_atom": 0.9, "centre_eV": -4.55, "lower_mark_eV": -4.8, "upper_mark_eV": -3.7}, "F 2p": {"electrons_per_atom": 5.6, "centre_eV": -1.6, "lower_mark_eV": -4.7, "upper_mark_eV": -0.1}}, "shares_within_0.3_eV_of_the_valence_band_top_percent": {"F 2p": 100}, "shares_within_0.3_eV_of_the_conduction_band_bottom_percent": {"As 4s": 40, "F 2p": 34, "the rest": 26}, "shares_of_the_highest_filled_state_percent": {"F 2p": 100}, "shares_of_the_lowest_empty_state_percent": {"As 4s": 37, "F 2p": 31, "the rest": 32}}, "ground_state": {"method": "r²SCAN", "program": "our DFT code", "energy_above_hull_meV_per_atom": 0, "magnetic_order": "none"}, "run_times": {"this_property": ["Our DFT code, r²SCAN single point with density of states (8 atoms, 6×6×6 k-mesh, 14×14×14 k-mesh for the density of states): 10 s on 16 vCPUs (AMD EPYC)."]}}